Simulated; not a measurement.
{"formula": "FrCmTe2", "space_group": "R-3m", "property": "refractive index and optical absorption", "method": {"name": "r²SCAN+rVV10 by independent particles, moved to HSE06's gap, without excitons, local fields, phonons or spin–orbit coupling", "program": "dft", "known_error": "We have no test on magnets, and in our tests on 54 other crystals with direct gaps over 1.2 eV, it missed the refractive index measured below the gap by 3% on average."}, "notes": ["In a magnet one shift for all transitions is crude, and those within an ion's own shell, which colour many such crystals, are missing. If p, d or f levels of Cm and Te form a band edge, spin–orbit coupling mixes them, which can brighten a weak or forbidden transition, though not one that parity forbids, and can shrink the spread between polarisations. r²SCAN+rVV10 misplaces the f levels of Cm, so the transitions from or to them are unreliable.", "The onsets share the error of HSE06's gap. We have no test on such magnets, and in our tests on four magnetic dioxides of actinides HSE06 missed the measured gap by 0.3 eV on average.", "The remaining notes are on the crystal's structure and ground state.", "Nearly all the compounds of Cm and Fr from which the hull is built are copies of like elements' compounds, so a missing competing phase is likelier than usual.", "The gap in r²SCAN+rVV10 is typically 20 to 30% too narrow, by our tests.", "With spin–orbit coupling a gap in r²SCAN+rVV10 is usually too narrow, so it needn't be nearer the real one than the gap without.", "r²SCAN+rVV10 can choose the wrong magnetic order, or give one to a crystal that really has none."], "caution": "Some of these results are doubtful; see the notes after them.", "values": {"refractive_index_at_long_wavelengths": 2.54, "electronic_permittivity": 6.46, "refractive_index_at_589_nm": 2.95, "refractive_index_at_589_nm_by_polarisation": {"across c": 3.05, "along c": 2.74}, "birefringence_at_long_wavelengths": 0.127, "birefringence_at_589_nm": 0.401, "abbe_number": null, "onset_of_direct_absorption_at_1_per_μm_eV": 2.15, "onset_above_band_gap_eV": 0.18, "onset_of_direct_absorption_at_10_per_μm_eV": 2.71, "direct_absorption_at_589_nm_per_μm": 0.66, "efficiency_of_an_ideal_solar_cell_0.5_μm_thick_by_direct_absorption_percent": 17.8}, "structure": {"cell": {"a": 4.585, "c": 27.121}, "sites": [["Fr", "3a", 0, 0, 0], ["Cm", "3b", 0, 0, 0.5], ["Te", "6c", 0, 0, 0.23]], "relaxed_in": "r²SCAN+rVV10", "starting_structure": "a guess, made by putting other elements into another crystal's structure, with its cell estimated from like compounds, by learned potentials and a fit to DFT's volumes"}, "ground_state": {"method": "r²SCAN+rVV10", "program": "dft", "energy_above_hull_meV_per_atom": 0, "magnetic_order": "antiferromagnetic"}, "notes_on_the_results": {"notes": ["Every transition is moved up by 0.34 eV, which makes the least direct gap 2.05 eV, as in HSE06. The band gap in HSE06 is 1.97 eV, and without phonons nothing is absorbed between the two.", "The transition across r²SCAN+rVV10's least direct gap is weak: its Kane energy 2|p|²/m is 0.61 eV, as a mean over polarisations (0.92 across c and 0.00 along c). The first transition at that point whose mean Kane energy is 1 eV or more lies 0.62 eV higher.", "Some polarisation reaches 1 per μm at 2.07 eV, and at 2.62 eV all of them do, a spread of 0.54 eV. By axis, it is first reached at 2.11 eV across c and 2.49 eV along c.", "Up to 9 eV, the mean ε₂, smoothed by 0.1 eV, has peaks of 7.8 at 3.4 eV and 8.2 at 5.5 eV.", "Light of 589 nm lies above the direct gap, so the index there is the real part of a complex one, which we haven't tested and which can change fast with the wavelength. The mean index rises by 0.3636 from 656 to 486 nm, for an Abbe number of 5.4, which doesn't count, since the crystal absorbs at or near those wavelengths.", "Sunlight (AM1.5G) offers 15.3 mA/cm² above the band gap of 1.97 eV, of which a film 500 nm thick on a mirror, with no reflection at its front, absorbs 11.6 by direct transitions. With only the radiative loss of a perfect absorber with that gap, a film's efficiency would be 17.8%.", "The order of its spins splits polarisations that the given structure makes alike, so the spread of the onsets is unsure, and the birefringence may owe something to that order.", "Spin–orbit coupling, which is left out, narrows the band gap by an estimated 0.27 eV, and may move the onsets by as much. The absorption at 589 nm could then be much stronger."]}, "run_times": {"this_property": ["HSE06 single point with band energies (8 atoms, 25 k-points, bands at 6 k-points, spin-polarised): 5.7 min on 32 vCPUs (Intel Xeon).", "PBEsol+U single point (8 atoms, 10 k-points, spin-polarised): 17 s on 4 vCPUs (Intel Xeon).", "HSE06 single point (8 atoms, 25 k-points, spin-polarised): 2.0 min on 16 vCPUs (AMD EPYC).", "r²SCAN+rVV10 single point with independent-particle optics, 2 runs (8 atoms, 128 k-points, spin-polarised): 38 s (1 k-point for the optics, 43 empty bands) and 19 min (79 empty bands, k·p interpolation between the k-points) on 16 vCPUs.", "Together these used 8.9 vCPU-hours."]}}